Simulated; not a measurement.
{"formula": "InTaO4", "space_group": "P2/c", "property": "relaxed structure and ground state", "method": {"name": "rev-vdW-DF2", "program": "VASP 6.6.1", "in_general": "The crystal is relaxed with density functional theory in VASP, a plane-wave PAW code, using rev-vdW-DF2, a nonlocal van der Waals functional, with spin. DFT starts from a learned potential's guess (PET-MAD or PET-OMat) where that lies near the starting structure, and from the starting structure too where the guess goes far. A few collinear magnetic orders are tried wherever a moment survives, and the relaxation keeps the starting symmetry unless such an order lowers it. All this is at 0 K, for perfectly ordered crystals, without zero-point energy, spin–orbit coupling or a Hubbard U. VASP gives the energies, forces and stresses, and our own optimiser moves the atoms and the cell, with the stress corrected for the finite cutoff."}, "values": {"volume_Å3_per_atom": 12.26, "density_g_per_cm3": 8.12, "formation_energy_eV_per_atom": -2.501, "band_gap_eV": 3.59, "least_direct_gap_eV": 3.78, "magnetic_order": "none"}, "structure": {"cell": {"a": 4.856, "b": 5.836, "c": 5.193, "beta": 91.27}, "sites": [["In", "2e", 0, 0.1772, 0.25], ["Ta", "2f", 0.5, 0.6725, 0.25], ["O", "4g", 0.2411, 0.1198, 0.5992], ["O", "4g", 0.2852, 0.3979, 0.0633]], "relaxed_in": "rev-vdW-DF2", "starting_structure": "a measured one from the Crystallography Open Database", "before_relaxation": {"space_group": "P2/c", "cell": {"a": 4.83, "b": 5.775, "c": 5.157, "beta": 91.43}, "sites": [["In", "2e", 0, 0.1784, 0.25], ["Ta", "2f", 0.5, 0.674, 0.25], ["O", "4g", 0.2398, 0.1191, 0.5986], ["O", "4g", 0.2848, 0.397, 0.0632]]}}, "measured": ["Measured at an unlisted temperature: a = 4.830 Å, b = 5.775 Å, c = 5.157 Å and β = 91.43° (Malingowski et al., Inorganic Chemistry, 2012; COD 4329321). The relaxed volume is 2.3% larger. In the measured cell, the relaxed fractional coordinates put every atom within 0.01 Å of its measured place."], "notes_on_the_results": {"notes": ["Relaxed InTaO₄: space group P2/c, 12 atoms in the primitive cell, 12.26 Å³ per atom, 8.12 g/cm³", "Neighbours: In has 6 O (2 at 2.14, 2 at 2.16 and 2 at 2.24 Å) [InO₆ octahedron, angles 79 to 106°]. Ta has 6 O (2 at 1.90, 2 at 1.99 and 2 at 2.13 Å) [TaO₆ octahedron, uneven bonds, angles 75 to 101°]. O1 has 1 Ta at 1.90 Å and 2 In at 2.16 and 2.24 Å. O2 has 2 Ta at 1.99 and 2.13 Å and 1 In at 2.14 Å. The shortest Ta–Ta distance is 3.29 Å, In–In 3.32 Å and In–Ta 3.62 Å.", "Formation energy: −2.501 eV per atom, from tetragonal In (space group I4/mmm), bcc Ta (space group Im-3m) and O₂ molecules.", "Magnetism: no moments survive from a start with parallel spins.", "Band gap (rev-vdW-DF2): 3.59 eV, indirect, from a point near k = (0.33, 0, −0.26) to a point near k = (0.13, 0, 0.45). The least direct gap is 3.78 eV, at a point near k = (0.08, 0, 0.39). Here k is in the reciprocal axes of the conventional cell."]}, "run_times": {"this_calculation": ["VASP, rev-vdW-DF2 single point, 2 runs (12 atoms): 89 s (36 k-points, spin-polarised, light settings) and 2.1 min (150 k-points) on 16 vCPUs.", "The learned potential PET-OMat, finite-difference Hessian to precondition DFT's relaxation (12 atoms): 8 s on 4 vCPUs (AMD EPYC).", "VASP, rev-vdW-DF2 relaxation (12 atoms, 36 k-points, 3 steps): 1.9 min on 16 vCPUs (Intel Xeon).", "VASP, rev-vdW-DF2 single point with band energies (12 atoms, 72 k-points, bands at 190 k-points): 3.9 min on 16 vCPUs (Intel Xeon).", "Together these used 2.5 vCPU-hours."]}}